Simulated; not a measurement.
{"material": "amorphous Zr₅₀Ti₃₉Nb₁₁ oxide", "nominal_atomic_percent": {"Nb": 3.6, "O": 67.27, "Ti": 12.77, "Zr": 16.37}, "how_its_cells_were_made": "The learned potential PET-MAD-S 1.6 cooled 6 melts of about 101 atoms (starting temperature 3400 to 3800 K) at 75 to 84 K/ps, with its pressure corrected to DFT's, to 45% of their starting temperature, and then to 300 K in a few ps. VASP, in r²SCAN+rVV10 without spin, then relaxed each glass's atoms and volume at 0 K. Springs kept the hot anions from pairing. So fast a quench leaves more disorder than a real glass has, and the composition may really crystallise or unmix.", "cells": 6, "density": {"method": "The volume that VASP's r²SCAN+rVV10 gave after the learned potential's quench.", "known_error": "It was 4% from the measured density (root mean square) in 45 oxide glasses and dense films.", "g_per_cm3": 4.8}, "thermal_conductivity": {"method": "Calculated by the harmonic theory of Allen and Feldman, in r²SCAN+rVV10 without spin, by our plane-wave PAW DFT code. That relaxed each cell's atoms again at its volume, to 0.003 eV/Å, and found its force constants by perturbation theory, at 500 eV and Γ. They were interpolated to 4×4×4 wavevectors, with the long-ranged forces of the Born charges. A mode's diffusivity sums its couplings to the others by the heat flux, and we gave that sum's delta function a Gaussian's standard deviation of 1.1 to 1.2 meV, which is four spacings of the lower half of the modes. The modes have Bose–Einstein statistics, and the structure is frozen at every temperature. Anharmonicity, the long free paths of sound waves, any electrons' heat and a film's interfaces are left out.", "known_error": "It usually reads low, and it failed its check on films. For about 55 bulk oxide glasses at room temperature, it gave a median 0.8 of the measured value, and 0.65 to 1.1 for eight in ten. About a quarter of those were measured as diffusivities, which we multiplied by our own heat capacities. For 19 oxide and nitride films the median was 0.8 too, but that range was 0.5 to 1.6, and it predicted the changes between one laboratory's films no better than assuming none. In–Zn and In–Ga–Zn oxides read 0.45 to 0.75, and no oxide of Hf or Zr could be checked. Other temperatures are nearly unchecked, and the cold values can be much lower still, as Si₃N₄'s was at 100 K.", "numerical_tests": "In tests on three to fourteen oxide cells each, other k-points, a higher cutoff or HSE06 moved the value at 300 K by under 2%. Twice the atoms moved Al₂O₃'s by 2%, and SiO₂'s by −1 ± 8%. VASP's force constants, with our own sum, agreed within 3% in two cells.", "cautions": ["Some of these results are doubtful; see the notes after them."], "at_300_k_w_per_m_k": 1.05, "its_standard_error_over_the_cells": 0.02, "by_cell_at_300_k_w_per_m_k": {"1": 1.04, "2": 1.11, "3": 0.977, "4": 1.07, "5": 1.07, "6": 1.03}, "thermal_diffusivity_at_300_k_mm2_per_s": 0.417, "by_temperature_w_per_m_k": {"100 K": 0.48, "150 K": 0.697, "200 K": 0.856, "250 K": 0.969, "300 K": 1.05, "400 K": 1.15, "500 K": 1.21, "600 K": 1.25}, "notes_on_the_results": {"cautions": ["In cells 1 and 3, some interpolated modes away from Γ are imaginary, and are left out."]}}, "minimum_thermal_conductivity": {"method": "Cahill and Pohl's formula, for comparison, with the speeds of sound from Voigt's averages of VASP's r²SCAN+rVV10 elastic constants. For those a learned potential proposed how the ions follow a strain.", "known_error": "For about 75 oxides and nitrides, the value at 300 K was a median 1.0 times the measured one, and 0.7 to 1.6 for eight in ten. Such cells' Young's moduli average about a fifth under the measured ones, so the speeds are probably a tenth low.", "longitudinal_and_transverse_speeds_km_per_s": [5.93, 3.1], "at_300_k_w_per_m_k": 1.1, "at_high_temperature_w_per_m_k": 1.3}, "thermodynamics": {"method": "Our harmonic sums over the same r²SCAN+rVV10 modes of our DFT code, at constant volume.", "known_error": "They weren't checked against measurements. They leave out anharmonicity, expansion, the glass transition and the configurational entropy.", "heat_capacity_j_per_g_k": {"100 K": 0.194, "150 K": 0.312, "200 K": 0.405, "250 K": 0.474, "300 K": 0.525, "400 K": 0.59, "500 K": 0.627, "600 K": 0.65}, "vibrational_entropy_at_300_k_j_per_k_and_mole_of_atoms": 18.0, "zero_point_energy_mev_per_atom": 71.8}, "vibrations": {"method": "Our sums over the same harmonic r²SCAN+rVV10 modes and Allen–Feldman diffusivities of our DFT code, with the cells pooled. A participation ratio is 1 where all atoms share a mode's energy equally.", "known_error": "They weren't checked against measurements. In four cells of various glasses, VASP's wavenumbers agreed within about 5 cm⁻¹ (root mean square). So small a cell describes the lowest band poorly, and overstates a localised mode's participation ratio.", "columns": ["per cent of the modes", "their mean diffusivity in mm²/s", "per cent of the conductivity at 300 K", "their mean participation ratio at Γ", "per cent of the infrared intensity at Γ, by the Born charges of every cell"], "by_wavenumber_per_cm": {"0 to 50": [1.1, 1.353, 4.6, 0.22, 0.1], "50 to 100": [4.6, 0.681, 10.1, 0.3, 0.6], "100 to 150": [7.7, 0.531, 12.9, 0.34, 1.5], "150 to 200": [8.8, 0.473, 12.8, 0.39, 3.8], "200 to 250": [8.9, 0.423, 11.1, 0.44, 6.1], "250 to 300": [8.7, 0.391, 9.6, 0.46, 8.5], "300 to 350": [8.4, 0.369, 8.3, 0.47, 11.7], "350 to 400": [8.1, 0.344, 6.9, 0.45, 11.1], "400 to 450": [7.6, 0.329, 5.8, 0.42, 12.1], "450 to 500": [7.3, 0.311, 4.8, 0.39, 9.6], "500 to 550": [6.4, 0.289, 3.6, 0.36, 10.3], "550 to 600": [5.2, 0.302, 2.8, 0.33, 7.8], "600 to 650": [4.2, 0.313, 2.1, 0.29, 6.3], "650 to 700": [3.0, 0.299, 1.3, 0.29, 3.3], "700 to 750": [2.9, 0.345, 1.3, 0.3, 2.1], "750 to 800": [2.9, 0.341, 1.1, 0.25, 1.9], "800 to 850": [2.4, 0.255, 0.6, 0.19, 2.0], "850 to 900": [1.4, 0.179, 0.2, 0.1, 1.0], "900 to 950": [0.3, 0.128, 0.0, 0.06, 0.4]}}, "dielectric_response": {"method": "Perturbation theory in r²SCAN+rVV10 by our DFT code, on a shifted 2×2×2 mesh, with the ions' part from the harmonic modes at Γ. One soft mode can dominate that part in a cell, so these are medians over every cell.", "known_error": "These weren't themselves checked against measurements. In 356 oxide cells both constants were a median 2% above those of a method in VASP, whose static constant erred by about 25% against measured oxides. That one was 1.6 to 1.8 times too high for five of nine films with much La or Zr, and only 0.4 to 0.6 of the four highest measured constants, those of Nb₂O₅, SrTa₂O₆, LaLuO₃ and a bismuth borate.", "electronic_dielectric_constant": 4.97, "static_dielectric_constant": 26.0, "mean_born_charges_e": {"Nb": 5.73, "O": -2.56, "Ti": 4.97, "Zr": 5.4}}, "run_times": ["r²SCAN+rVV10 relaxation, perturbation theory with a field and Allen–Feldman sums in our DFT code, 6 runs (97 to 104 atoms): 466 to 646 s each on 16 vCPUs (AMD EPYC)."]}